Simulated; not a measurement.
{"material": "P-3m1 Ta₂C(0001) on Im-3m Nb(111)", "family": "joints between two conductors", "design": {"substrate": "Nb", "film": "Ta2C", "fit": 1}, "method": "One abrupt interface between two stoichiometric slabs in vacuum, at 0 K, with the film strained to the substrate. Indices are on the axes of each space group's standard setting. Each crystal was relaxed beforehand in r²SCAN+rVV10 in VASP. The learned potential PET-MAD ranked its faces and endings, and with D3 chose the arrangement, and but for magnetic metals and some other magnets set the film's thinning and inner displacements and each slab's far face, which DFT holds as they are. r²SCAN+rVV10 in our DFT code (PAW, 480 eV, dipole correction) relaxed up to 6 Å on each side of the interface, and the same atoms of each slab alone, for up to three pairs of endings. The values are those of the pair with the highest work of separation less the cost of its two cuts, which is the potential's less what the bare slabs gain in DFT.", "check_against_measurements": {"summary": "The works were compared with published values for 30 pairs. The 6 pairs of solid elements, whose values rest on estimated surface energies, were 0.27 J/m² off (root mean square), but the 24 of a metal on a carbide, nitride or boride, mostly measured as liquid drops and then raised by 28% (the median by which the solid metals' calculated surface energies exceed their liquids' measured surface tensions), were 1.3 J/m² too high on average, and their differences hardly beat predicting none (1.15 against 1.26 J/m²). The work functions of 41 faces, nearly all of elements, were 0.31 eV off, and 0.11 eV too low on average. Works between other compounds, and the distance, are unchecked. About a fifth of the library was added after this comparison: most of its magnets, ordered alloys and semimetals, every crystal of over 24 atoms, and those with Pr, Nd or a noble gas.", "properties": {"work of separation": {"bar": "missed, with an error in a change of 1.18 J/m², against a bar of 0.45 and 1.44 for predicting no change", "least_change_taken_as_resolved": "1.45 J/m²"}, "contact potential": {"bar": "missed, with an error in a change of 0.41 eV, against a bar of 0.30 and 0.82 for predicting no change", "least_change_taken_as_resolved": "0.45 eV"}}}, "warnings": ["Nothing tests how far the two crystals would react in time, or whether this interface could be grown. Other faces, endings or oxygen contents can give very different values."], "substrate": {"formula": "Nb", "space_group": "Im-3m", "lattice_lengths_A": [3.294, 3.294, 3.294], "face": "(111)", "cells_in_the_ending": 1, "outer_planes_before_relaxing": "Nb, Nb at 1.0 Å, Nb at 1.9 Å, Nb at 2.9 Å", "bare_work_function_eV": 3.91}, "film": {"formula": "Ta2C", "space_group": "P-3m1", "lattice_lengths_A": [3.103, 3.103, 4.935], "face": "(0001)", "cells_in_the_ending": 1, "outer_planes_before_relaxing": "Ta, C at 1.3 Å, Ta at 2.5 Å", "on_the_relaxed_bare_face": "each element's outermost atom lies at a depth of 0.0 Å for Ta and 1.2 Å for C", "note": "The lattice lengths are the unstrained crystal's, and the bare levels the strained film's.", "bare_work_function_eV": 5.05}, "fit": "9 cells of Ta₂C(0001) on 4 of Nb(111), with [2-1-10] along [10-1], in 75.2 Å² and 133 atoms; the film is strained by +0.1% and +0.1% in the plane and +0.1% along its normal", "values": {"work_of_separation_J_per_m2": 4.22, "shortest_distance_across_A": 2.66, "contact_potential_eV": 1.14}, "standard_errors": {}, "definitions": {"work_of_separation_J_per_m2": "The energy to part the interface into two relaxed slabs, with the film still strained.", "shortest_distance_across_A": "The shortest distance between an atom of the substrate and one of the film.", "contact_potential_eV": "The film's work function less the substrate's, on the bare faces that join."}, "search": ["the learned potential PET-MAD, with D3's dispersion, relaxed 32 placings, and has a work of separation of 4.79 J/m² for this one", "Ta₂C ends, before relaxing and in one cell of its face, in Ta, C at 1.3 Å, Ta at 2.5 Å"], "other_endings": [], "bonding": "shortest distance across 2.66 Å (Ta–Nb, the film's atom first); contacts within 1.17 times their covalent radii and 0.7 Å of both atoms' shortest: Ta–Nb 23.9 per nm² at 2.66–3.07 Å", "structure": {"cell_A": [[9.318, 0.0, 0.0], [-4.659, 8.069, 0.0], [0.0, 0.0, 38.4]], "symbols": "Nb Nb Nb Nb Nb Nb Nb Nb Nb Nb Nb Nb Nb Nb Nb Nb Nb Nb Nb Nb Nb Nb Nb Nb Nb Nb Nb Nb Nb Nb Nb Nb Nb Nb Nb Nb Nb Nb Nb Nb Nb Nb Nb Nb Nb Nb Nb Nb Nb Nb Nb Nb Ta C Ta Ta C Ta Ta C Ta Ta C Ta Ta C Ta Ta C Ta Ta C Ta Ta C Ta Ta C Ta Ta C Ta Ta C Ta Ta C Ta Ta C Ta Ta C Ta Ta C Ta Ta C Ta Ta C Ta Ta C Ta Ta C Ta Ta C Ta Ta C Ta Ta C Ta Ta C Ta Ta C Ta Ta C Ta Ta C Ta Ta C Ta", "substrate_atoms": 52, "positions_from_the_learned_potential_A": [[9.31, 0.0, 6.56], [2.33, 1.35, 7.25], [0.0, 2.69, 8.06], [9.31, 0.0, 9.12], [2.33, 1.35, 10.04], [-0.0, 2.69, 11.0], [0.0, 0.0, 11.94], [2.33, 1.33, 12.89], [-0.01, 2.68, 13.88], [4.66, 8.07, 14.75], [2.33, 1.32, 15.82], [0.06, 2.72, 16.72], [9.29, 0.01, 17.3], [6.98, 4.04, 6.56], [0.0, 5.38, 7.25], [-2.33, 6.72, 8.06], [6.99, 4.04, 9.12], [-0.0, 5.38, 10.04], [-2.33, 6.72, 11.0], [-2.33, 4.03, 11.94], [-0.02, 5.39, 12.89], [-2.33, 6.73, 13.88], [-2.33, 4.03, 14.75], [-0.02, 5.4, 15.82], [-2.32, 6.73, 16.97], [6.99, 3.99, 17.3], [4.66, 0.0, 6.56], [6.99, 1.35, 7.25], [4.66, 2.69, 8.06], [4.66, 0.0, 9.12], [6.98, 1.35, 10.04], [4.66, 2.69, 11.0], [4.66, 0.0, 11.94], [6.99, 1.34, 12.96], [4.67, 2.68, 13.88], [4.66, 0.0, 14.76], [7.0, 1.34, 16.14], [4.6, 2.73, 16.72], [4.69, 0.03, 17.3], [2.33, 4.04, 6.56], [4.66, 5.38, 7.25], [2.33, 6.72, 8.06], [2.33, 4.04, 9.12], [4.66, 5.38, 10.04], [2.33, 6.72, 11.0], [2.33, 4.03, 11.94], [4.67, 5.39, 12.89], [2.33, 6.74, 13.88], [2.33, 4.04, 14.65], [4.69, 5.39, 15.82], [2.33, 6.66, 16.72], [2.33, 4.04, 17.25], [0.78, 6.72, 31.84], [5.44, 0.45, 30.58], [2.34, 7.62, 29.34], [0.78, 6.72, 26.92], [5.44, 0.44, 25.67], [2.33, 7.62, 24.42], [0.81, 6.7, 22.0], [5.44, 0.44, 20.79], [2.33, 7.66, 19.47], [3.89, 6.72, 31.84], [8.55, 0.45, 30.58], [-3.87, 7.62, 29.34], [3.88, 6.72, 26.92], [8.54, 0.44, 25.67], [-3.88, 7.62, 24.42], [3.85, 6.7, 22.0], [8.54, 0.44, 20.79], [-3.85, 7.59, 19.67], [-2.33, 6.72, 31.84], [2.34, 0.45, 30.58], [-0.77, 7.62, 29.34], [-2.33, 6.72, 26.92], [2.33, 0.44, 25.67], [-0.77, 7.62, 24.42], [-2.33, 6.72, 22.07], [2.33, 0.49, 20.8], [-0.81, 7.59, 19.67], [2.33, 4.03, 31.84], [2.34, 5.83, 30.58], [3.89, 4.93, 29.34], [2.33, 4.03, 26.92], [2.33, 5.82, 25.67], [3.88, 4.93, 24.42], [2.33, 4.02, 21.9], [2.33, 5.82, 20.66], [3.92, 4.95, 19.38], [5.44, 4.03, 31.84], [5.44, 5.83, 30.58], [-2.32, 4.93, 29.34], [5.44, 4.03, 26.92], [5.44, 5.82, 25.67], [-2.33, 4.93, 24.42], [5.41, 4.01, 22.0], [5.4, 5.8, 20.8], [-2.33, 4.96, 19.67], [-0.77, 4.03, 31.84], [-0.77, 5.83, 30.58], [0.78, 4.93, 29.34], [-0.77, 4.03, 26.92], [-0.77, 5.82, 25.67], [0.78, 4.93, 24.42], [-0.75, 4.01, 22.0], [-0.74, 5.8, 20.8], [0.74, 4.95, 19.38], [3.89, 1.34, 31.84], [3.89, 3.14, 30.58], [5.44, 2.24, 29.34], [3.88, 1.34, 26.92], [3.88, 3.13, 25.67], [5.44, 2.24, 24.42], [3.89, 1.37, 22.0], [3.88, 3.13, 20.66], [5.47, 2.21, 19.47], [6.99, 1.34, 31.84], [7.0, 3.14, 30.58], [-0.77, 2.24, 29.34], [6.99, 1.34, 26.92], [6.99, 3.13, 25.67], [-0.77, 2.24, 24.42], [6.99, 1.34, 22.0], [6.99, 3.13, 20.79], [-0.81, 2.21, 19.47], [0.78, 1.34, 31.84], [0.78, 3.14, 30.58], [2.34, 2.24, 29.34], [0.78, 1.34, 26.92], [0.78, 3.13, 25.67], [2.33, 2.24, 24.42], [0.77, 1.37, 22.0], [0.78, 3.13, 20.66], [2.33, 2.19, 19.38]], "relaxed_positions_A": [[9.31, 0.0, 6.56], [2.33, 1.35, 7.25], [0.0, 2.69, 8.06], [9.31, 0.0, 9.12], [2.33, 1.35, 10.04], [-0.0, 2.69, 11.0], [0.0, 0.0, 11.94], [2.3, 1.34, 12.89], [-0.03, 2.7, 13.85], [4.69, 8.05, 14.77], [2.32, 1.3, 15.91], [0.12, 2.78, 16.73], [8.86, 0.26, 17.39], [6.98, 4.04, 6.56], [0.0, 5.38, 7.25], [-2.33, 6.72, 8.06], [6.99, 4.04, 9.12], [-0.0, 5.38, 10.04], [-2.33, 6.72, 11.0], [-2.33, 4.03, 11.94], [-0.05, 5.41, 12.88], [-2.36, 6.74, 13.9], [-2.34, 4.12, 14.76], [-0.07, 5.42, 15.9], [-2.34, 6.73, 17.12], [6.97, 3.53, 17.38], [4.66, 0.0, 6.56], [6.99, 1.35, 7.25], [4.66, 2.69, 8.06], [4.66, 0.0, 9.12], [6.98, 1.35, 10.04], [4.66, 2.69, 11.0], [4.66, 0.0, 11.94], [6.97, 1.35, 12.83], [4.65, 2.69, 13.83], [4.58, -0.03, 14.76], [6.98, 1.35, 15.64], [4.53, 2.77, 16.73], [5.08, 0.27, 17.38], [2.33, 4.04, 6.56], [4.66, 5.38, 7.25], [2.33, 6.72, 8.06], [2.33, 4.04, 9.12], [4.66, 5.38, 10.04], [2.33, 6.72, 11.0], [2.33, 4.03, 11.94], [4.65, 5.4, 12.89], [2.3, 6.74, 13.85], [2.31, 4.05, 14.66], [4.69, 5.42, 15.91], [2.31, 6.58, 16.73], [2.32, 4.04, 17.32], [0.75, 6.74, 31.94], [5.41, 0.46, 30.67], [2.3, 7.64, 29.43], [0.74, 6.74, 27.02], [5.4, 0.46, 25.76], [2.3, 7.63, 24.51], [0.78, 6.71, 22.06], [5.42, 0.45, 20.88], [2.31, 7.64, 19.61], [3.85, 6.74, 31.94], [8.51, 0.46, 30.67], [-3.91, 7.64, 29.43], [3.85, 6.74, 27.02], [8.51, 0.46, 25.76], [-3.91, 7.63, 24.51], [3.86, 6.71, 22.07], [8.53, 0.45, 20.89], [-3.87, 7.61, 19.63], [-2.36, 6.74, 31.94], [2.3, 0.46, 30.67], [-0.8, 7.64, 29.43], [-2.36, 6.74, 27.02], [2.3, 0.46, 25.76], [-0.81, 7.63, 24.51], [-2.34, 6.72, 22.09], [2.31, 0.47, 20.84], [-0.84, 7.6, 19.62], [2.3, 4.05, 31.94], [2.3, 5.84, 30.67], [3.86, 4.95, 29.43], [2.3, 4.05, 27.02], [2.3, 5.84, 25.76], [3.85, 4.94, 24.51], [2.32, 4.03, 22.02], [2.31, 5.81, 20.77], [3.88, 4.95, 19.48], [5.4, 4.05, 31.94], [5.41, 5.84, 30.67], [-2.36, 4.95, 29.43], [5.4, 4.05, 27.02], [5.4, 5.84, 25.76], [-2.36, 4.94, 24.51], [5.41, 4.03, 22.06], [5.4, 5.82, 20.84], [-2.35, 4.98, 19.63], [-0.81, 4.05, 31.94], [-0.8, 5.84, 30.67], [0.75, 4.95, 29.43], [-0.81, 4.05, 27.02], [-0.81, 5.84, 25.76], [0.74, 4.94, 24.51], [-0.77, 4.03, 22.06], [-0.78, 5.82, 20.84], [0.73, 4.95, 19.47], [3.85, 1.36, 31.94], [3.85, 3.15, 30.67], [5.41, 2.26, 29.43], [3.85, 1.36, 27.02], [3.85, 3.15, 25.76], [5.4, 2.25, 24.51], [3.87, 1.36, 22.06], [3.85, 3.15, 20.77], [5.43, 2.24, 19.61], [6.96, 1.36, 31.94], [6.96, 3.15, 30.67], [-0.8, 2.26, 29.43], [6.96, 1.36, 27.02], [6.96, 3.15, 25.76], [-0.81, 2.25, 24.51], [6.98, 1.34, 22.1], [6.97, 3.14, 20.88], [-0.81, 2.23, 19.61], [0.75, 1.36, 31.94], [0.75, 3.15, 30.67], [2.3, 2.26, 29.43], [0.74, 1.36, 27.02], [0.74, 3.15, 25.76], [2.3, 2.25, 24.51], [0.77, 1.36, 22.07], [0.78, 3.15, 20.77], [2.31, 2.22, 19.48]], "largest_force_eV_per_A": 0.077}, "run_times": ["structure search with the learned potential PET-MAD and D3 (133 atoms): 118 s on 16 vCPUs (Intel Xeon).", "r²SCAN+rVV10 relaxation of a slab in our DFT code, 3 runs (52 to 133 atoms): 51 to 1,740 s each on 16 vCPUs (AMD EPYC, Intel Xeon).", "r²SCAN+rVV10 single point of a slab in our DFT code, 3 runs (52 to 133 atoms): 27 to 310 s each on 16 vCPUs (AMD EPYC)."]}